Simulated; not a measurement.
{"formula": "SnO2", "space_group": "P4_2/mnm", "property": "the elastic constants, and the bulk, shear and Young's moduli", "method": {"name": "small strains, starting from the crystal as relaxed in r²SCAN+rVV10", "program": "our DFT code", "run_in": "r²SCAN+rVV10", "as_run": ["Our DFT code strained the relaxed crystal, in r²SCAN+rVV10."], "in_general": "The cell is strained slightly along each independent direction, its atoms are relaxed, and the elastic constants are read from the stresses, in the ground state's own method and magnetic order. The moduli are Hill's means for a dense polycrystal at 0 K. They say how a perfect crystal gives at first, and nothing of when it yields or breaks. Our DFT code, VASP or ABINIT gives the forces and stresses, and our own scripts fit the constants to them. Outside our DFT code they also relax the atoms, and they correct VASP's stress for its cutoff."}, "notes": ["Our DFT code strained the relaxed crystal, in r²SCAN+rVV10."], "caution": "Some of these results are doubtful; see the notes after them.", "values": {"bulk_modulus_in_GPa": 213, "shear_modulus_in_GPa": 98, "Young's_modulus_in_GPa": 256}, "structure": {"cell": {"a": 4.745, "c": 3.199}, "sites": [["Sn", "2a", 0, 0, 0], ["O", "4f", 0.3058, 0.3058, 0]], "relaxed_in": "r²SCAN+rVV10", "starting_structure": "a measured one from the Crystallography Open Database"}, "notes_on_the_results": {"notes": ["Elastic constants in GPa (atoms relaxed under strains of about 1%, x along a and y in the plane of a and b): C₁₁ = 259, C₁₂ = 183, C₁₃ = 157, C₃₃ = 443, C₄₄ = 100, C₆₆ = 210.", "A polycrystal, by Hill's mean: bulk modulus 213 GPa, shear modulus 98.3 GPa, Young's modulus 256 GPa, Poisson's ratio 0.30. The crystal is so anisotropic that the mean is only a rough guide, since Reuss's and Voigt's bounds put the shear modulus between 83.5 and 113 GPa."]}, "run_times": {"this_calculation": ["Our DFT code, r²SCAN+rVV10 relaxation in a fixed cell for the elastic constants, 2 runs (6 atoms, 250 k-points, 4 steps): 10 to 32 s each on 16 vCPUs (Intel Xeon).", "Our DFT code, r²SCAN+rVV10 relaxation in a fixed cell for the elastic constants, 2 runs (6 atoms, 250 k-points, 3 steps): 14 s each on 4 vCPUs (Intel Xeon).", "Together these used 13 vCPU-minutes."]}}